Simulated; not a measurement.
{"formula": "Y4NS3", "space_group": "Cmmm", "property": "relaxed structure and formation energy", "method": {"name": "r²SCAN", "program": "dft", "known_error": "On compounds other than oxides and halides in our tests, it missed measured formation enthalpies by 0.06 eV per atom and volumes by 1.6% on average. Its competing phases and elements may have used any of our builds. Put on one zero, their energies agreed within 0.13 meV per atom in nine of ten, but about one magnetic run in fifty ended in another state."}, "notes": ["A learned potential took the relaxation's first steps, and DFT finished it. No distortion of lower symmetry was looked for, except any that an order of spins or orbitals brings, so the crystal may be unstable against one.", "The hull is built from a list of measured and predicted phases of these elements, in the same method. Most of those were relaxed by a learned potential and then loosely by DFT, which in a few left the potential's cell as it was.", "In our tests the cohesive energies of 22 transition metals missed by 0.4 eV per atom on average, and a compound carries its elements' errors in proportion.", "The states at the Fermi level are averaged over about 0.1 eV.", "A label such as Y1 counts that element's sites, in the structure's order.", "The formation energy is relative to hcp Y (ferromagnetic in r²SCAN, unlike the real metal; the moments lower that metal by about 40 meV per Y atom), N₂ molecules and orthorhombic S₈.", "Our list of phases has no other structure of this formula, so none was compared."], "structure": {"cell": {"a": 7.721, "b": 10.799, "c": 3.755}, "sites": [["Y", "4g", 0.2836, 0, 0], ["Y", "4j", 0, 0.2717, 0.5], ["N", "2c", 0.5, 0, 0.5], ["S", "2d", 0, 0, 0.5], ["S", "4e", 0.25, 0.25, 0]], "relaxed_in": "r²SCAN", "before_relaxation": {"source": "a calculated one from the Alexandria database", "space_group": "Cmmm", "cell": {"a": 7.755, "b": 10.823, "c": 3.766}, "sites": [["Y", "4g", 0.2833, 0, 0], ["Y", "4j", 0, 0.2715, 0.5], ["N", "2c", 0.5, 0, 0.5], ["S", "2d", 0, 0, 0.5], ["S", "4e", 0.25, 0.25, 0]]}}, "values": {"formation_energy_eV_per_atom": -2.149, "energy_above_hull_meV_per_atom": 39, "cohesive_energy_eV_per_atom": 5.92, "band_gap_eV": 0.0, "states_at_fermi_level_per_eV_per_atom": 0.33, "unenhanced_sommerfeld_coefficient_mJ_per_K2_per_mol_of_atoms": 0.79, "density_g_per_cm3": 4.94, "volume_Å3_per_atom": 19.57, "magnetic_order": "none", "dimensions_of_bonding": 3, "is_polar": false, "nearest_neighbours_Å": {"Y–N": 2.47, "Y–S": 2.7}, "neighbours": {"Y1": "2 N at 2.51 Å, 4 S (2 at 2.71 and 2 at 2.88 Å) and 5 Y (1 at 3.34 and 4 at 3.52 Å) [YN₂S₄ octahedron, angles 81 to 97°]", "Y2": "1 N at 2.47 Å, 5 S (4 at 2.70 and 1 at 2.93 Å) and 4 Y at 3.52 Å [YNS₅ octahedron, angles 85 to 95°]", "N": "6 Y (2 at 2.47 and 4 at 2.51 Å)", "S1": "6 Y (4 at 2.88 and 2 at 2.93 Å)", "S2": "6 Y (4 at 2.70 and 2 at 2.71 Å)"}, "lowest_mixture_of_other_formulas": [{"formula": "YS", "space_group": "Fm-3m", "share_of_atoms": 0.625, "formation_energy_eV_per_atom": -2.264, "structure_is_from": "the Materials Project"}, {"formula": "Y3N2S", "space_group": "P-3m1", "share_of_atoms": 0.375, "formation_energy_eV_per_atom": -2.062, "structure_is_from": "OQMD"}], "energy_above_that_mixture_meV_per_atom": 39}, "notes_on_the_results": {"notes": ["Through its 2 N and 4 S, Y1 shares edges with 12 Y, and corners with 6 Y (Y–N/S–Y 180°). Through its 1 N and 5 S, Y2 shares edges with 12 Y, and corners with 6 Y (Y–N/S–Y 180°).", "No lower state came from starting with parallel spins."]}, "run_times": {"relaxation_and_ground_state": ["The learned potential PET-MAD, first guess at the structure, which DFT may not use (8 atoms): 13 s on 4 vCPUs (AMD EPYC).", "r²SCAN single point, 5 runs (8 atoms): from 9 s (224 k-points, light settings) to 20 s (224 k-points, spin-polarised, light settings) on 4 vCPUs (Intel Xeon), summing to 84 s.", "r²SCAN relaxation (8 atoms, 240 k-points, 5 steps): 15 s on 16 vCPUs (Intel Xeon).", "r²SCAN single point with band energies (8 atoms, 288 k-points, bands at 246 k-points): 7 s on 16 vCPUs (AMD EPYC).", "Together these used 12 vCPU-minutes."]}}